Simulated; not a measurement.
{"material": "amorphous SiO₂/largely crystalline HfO₂ with an oxide layer of 75% Ba and 25% B", "family": "dipole layers between amorphous silica and largely crystalline hafnia", "design": {"dopant": "B", "codopant": "Ba", "share": 75}, "added_cations_1e14_per_cm2": {"B": 1.81, "Ba": 5.44}, "method": "Learned potentials made this structure. NEP89 quenched the two films, and PET-MAD relaxed them, and then, with every mass set to 25 u, melted the middle of the stack at 5000 K, held it at 3200 K for 4.5 ps, cooled it to 1400 K in 9 ps and then to 100 K, and relaxed it. r²SCAN at 500 eV (PAW, Γ point, dipole correction) then relaxed it for up to 12 steps, towards 0.12 eV/Å. Atoms tagged 0 stayed where the potentials put them, and those tagged 2 moved as one body. The undoped stacks' and crystalline oxides' values were calculated beforehand in the DFT code, with the same PAW files. A threshold shift is the vacuum step of a blank, which is the same stack with a layer of HfO₂, less this stack's.", "check_against_measurements": "This method missed its check: for six elements, differences between mean shifts were 0.32 V off, where 0.25 was allowed and predicting no change gives 0.44. That supports a large change's direction, and not its size. The other quantities are unchecked. No measured shift was compared for B. No measured shift was compared for Ba.", "limits": "There is no silicon channel, gate metal or fixed charge, and the layer was put at the interface by hand. The potentials have no explicit long-range electrostatics. PET-MAD's energies favour large dipoles more than r²SCAN's do, so it probably exaggerates differences between layers. The slab's free faces can set its gap. The melt's height is fixed by an assumed volume for each oxide, which the added thickness mostly repeats.", "note": "This is one small glass. Its step scatters from glass to glass by 0.6 to 1.2 V, depending on the layer, so only the mean of many is a prediction. A state's shares are as the DFT code divides it among the atoms, and another division would give other shares.", "zero_of_the_shifts": "The blank only adds HfO₂ to HfO₂, which should shift nothing, yet its vacuum step lies 0.26 ± 0.05 V from that of the stack with no layer, for an unknown cause. So the zero of these shifts is unsure by about that much, and those from the blank were mostly more negative than the measured ones.", "threshold_shift_of_all_cells_V": {"mean": -1.201, "standard_error": 0.093, "cells": 127, "mean_from_the_stack_with_no_layer": -0.94}, "r2SCAN": {"vacuum_step_hafnia_less_silica_eV": -0.035, "slab_gap_eV": 3.967, "highest_filled_state_shares": {"O": 0.95, "Si": 0.0, "Hf": 0.03, "Ba": 0.02, "B": 0.0}, "lowest_empty_state_shares": {"O": 0.68, "Si": 0.18, "Hf": 0.03, "Ba": 0.11, "B": 0.01}, "threshold_shift_V": -1.806, "largest_force_left_eV_per_angstrom": 0.139, "dopants": {"B": {"effective_coordination_number": 2.89, "oxygen_bond_angstrom": 1.372, "share_of_its_oxygens_on_Si": 0.33, "share_of_its_oxygens_on_Hf": 0.33}, "Ba": {"effective_coordination_number": 5.6, "oxygen_bond_angstrom": 2.708, "share_of_its_oxygens_on_Si": 0.31, "share_of_its_oxygens_on_Hf": 0.76}}, "Si_O_Si_bridges": 45, "oxygens_on_one_Si": 7, "O_O_bonds": 0}, "structure_from_the_learned_potentials": {"cell_angstrom": [10.5, 10.5, 30.0], "elements": "O Si O Si O O Si Si O Si O Si O O O O Si O O O O Si Si O O O Si O O O O O Si O O O O Si O O O O Si O O Si Si Si O O O Si O O Si O O O O O O Si Si O O O O O Si Si Si Si O Hf O O Hf O O O Hf Hf O O O Hf O Hf O Hf O O Hf O O O O Hf O O O O O Hf Hf O O Hf Hf O O Hf Hf O Hf O O Hf O O O O O O O O Hf O Hf O Hf O O O O O O Hf O O O Hf Hf Hf O Ba O Ba O B O O O O Ba B Ba O Ba Ba O", "tags": "00111000011111000101011110011001010101110110101111110011011000000000001111222222211212111121222212111111212122222222212111122221112212121111211111111111111111111", "positions_angstrom": [[10.264, 2.8, 5.724], [2.263, 7.018, 7.268], [5.02, 5.247, 14.004], [7.458, 2.492, 10.837], [3.803, 7.426, 11.341], [3.798, 2.827, 8.513], [10.419, 5.594, 7.764], [8.931, 3.667, 6.233], [3.517, 6.931, 6.265], [6.221, 6.349, 14.016], [4.448, 1.036, 10.346], [4.517, 2.628, 9.96], [8.02, 4.054, 11.307], [5.638, 9.281, 11.162], [2.628, 7.058, 8.849], [5.298, 7.05, 8.089], [6.586, 6.3, 8.681], [10.354, 1.485, 13.367], [7.691, 7.498, 8.746], [8.848, 6.59, 10.923], [1.378, 5.684, 7.085], [0.967, 1.552, 12.231], [4.684, 8.47, 12.226], [8.957, 2.292, 10.062], [0.575, 0.304, 11.201], [4.754, 1.205, 6.572], [3.985, 2.627, 6.909], [7.129, 0.777, 10.544], [2.476, 1.265, 12.732], [5.816, 10.239, 8.543], [1.142, 0.468, 6.354], [5.604, 7.745, 13.366], [9.658, 3.0, 8.794], [3.737, 9.511, 13.039], [2.437, 2.69, 6.361], [6.952, 6.326, 15.447], [10.167, 6.987, 8.54], [7.613, 5.576, 11.329], [3.679, 3.55, 10.978], [6.653, 2.16, 14.784], [7.506, 3.908, 5.447], [1.409, 8.261, 10.847], [5.75, 0.069, 10.133], [3.308, 9.922, 7.664], [2.638, 4.417, 13.219], [5.055, 7.336, 6.502], [0.578, 9.527, 10.222], [9.06, 7.511, 9.598], [6.422, 5.869, 10.246], [6.09, 3.018, 10.032], [9.518, 8.973, 10.168], [2.344, 4.151, 11.654], [1.452, 8.335, 6.76], [1.031, 9.946, 8.761], [2.474, 7.063, 10.467], [1.121, 3.058, 11.542], [5.306, 8.948, 6.278], [1.968, 5.593, 10.961], [7.32, 5.911, 12.889], [5.923, 6.235, 5.636], [10.247, 4.506, 8.946], [1.723, 9.815, 7.339], [6.281, 4.722, 6.208], [6.855, 5.044, 7.697], [4.933, 3.802, 6.28], [8.547, 2.899, 7.616], [9.44, 5.187, 6.543], [0.447, 2.175, 8.209], [0.943, 2.064, 6.639], [4.836, 10.209, 7.237], [3.66, 0.567, 13.559], [3.48, 5.029, 14.475], [8.776, 7.782, 19.211], [1.825, 5.381, 16.717], [0.599, 6.431, 24.49], [0.594, 8.873, 24.552], [9.349, 2.485, 24.129], [2.345, 6.48, 22.531], [4.095, 6.43, 24.488], [2.346, 1.233, 22.547], [2.345, 7.726, 24.12], [1.603, 0.916, 16.391], [3.692, 10.056, 20.882], [9.345, 9.205, 22.738], [0.198, 2.274, 16.651], [5.848, 2.485, 24.129], [0.863, 2.292, 19.972], [2.286, 3.995, 20.284], [8.246, 4.043, 16.91], [2.422, 8.298, 20.698], [5.843, 6.484, 22.531], [8.762, 2.531, 19.342], [0.598, 5.068, 23.013], [2.346, 3.951, 22.732], [7.597, 8.873, 24.553], [0.596, 3.63, 24.548], [0.609, 7.572, 20.172], [9.346, 7.729, 24.122], [6.2, 8.264, 19.817], [8.517, 8.998, 14.865], [7.801, 0.128, 20.828], [9.52, 10.254, 18.785], [2.0, 9.361, 19.021], [5.676, 6.419, 20.26], [4.096, 10.32, 23.029], [1.68, 4.302, 18.407], [9.349, 6.481, 22.535], [9.46, 6.296, 20.399], [7.597, 10.321, 23.032], [5.848, 3.956, 22.734], [7.598, 1.188, 24.506], [2.347, 2.483, 24.13], [0.596, 10.32, 23.03], [9.35, 3.951, 22.73], [7.6, 5.067, 23.011], [0.6, 1.186, 24.506], [4.094, 8.871, 24.55], [9.623, 1.022, 20.367], [4.098, 1.185, 24.505], [3.79, 7.275, 19.818], [4.103, 4.959, 20.869], [2.8, 1.048, 17.899], [0.735, 10.378, 20.981], [5.847, 9.209, 22.742], [7.6, 3.63, 24.544], [5.847, 1.237, 22.547], [5.846, 7.727, 24.12], [0.194, 5.055, 15.835], [7.46, 9.569, 19.021], [3.547, 2.445, 20.115], [4.096, 5.067, 23.013], [2.345, 9.206, 22.739], [7.561, 5.474, 20.888], [9.347, 1.232, 22.549], [0.579, 5.002, 20.94], [7.594, 6.433, 24.484], [1.437, 7.196, 17.359], [9.888, 3.49, 18.043], [9.509, 5.404, 18.594], [6.285, 5.794, 18.436], [4.096, 3.628, 24.546], [0.171, 8.502, 18.296], [2.383, 0.824, 19.946], [7.898, 5.993, 17.307], [3.26, 0.647, 15.13], [8.422, 10.171, 12.661], [2.775, 6.384, 15.021], [4.357, 8.917, 17.8], [7.225, 2.148, 12.521], [6.281, 1.907, 13.536], [0.767, 9.701, 16.548], [3.335, 4.07, 15.792], [9.238, 7.626, 16.674], [5.077, 1.285, 13.199], [6.165, 2.397, 20.325], [8.287, 8.57, 16.122], [5.2, 2.339, 16.791], [7.269, 8.871, 17.002], [0.515, 7.776, 14.792], [9.032, 3.495, 14.417], [6.094, 0.433, 18.466]]}, "structure_after_r2SCAN": {"cell_angstrom": [10.5, 10.5, 30.0], "elements": "O Si O Si O O Si Si O Si O Si O O O O Si O O O O Si Si O O O Si O O O O O Si O O O O Si O O O O Si O O Si Si Si O O O Si O O Si O O O O O O Si Si O O O O O Si Si Si Si O Hf O O Hf O O O Hf Hf O O O Hf O Hf O Hf O O Hf O O O O Hf O O O O O Hf Hf O O Hf Hf O O Hf Hf O Hf O O Hf O O O O O O O O Hf O Hf O Hf O O O O O O Hf O O O Hf Hf Hf O Ba O Ba O B O O O O Ba B Ba O Ba Ba O", "tags": "00111000011111000101011110011001010101110110101111110011011000000000001111222222211212111121222212111111212122222222212111122221112212121111211111111111111111111", "positions_angstrom": [[10.264, 2.8, 5.724], [2.263, 7.018, 7.268], [4.956, 5.283, 13.78], [7.472, 2.528, 10.769], [3.765, 7.388, 11.288], [3.798, 2.827, 8.513], [10.419, 5.594, 7.764], [8.931, 3.667, 6.233], [3.517, 6.931, 6.265], [6.18, 6.349, 13.856], [4.437, 1.067, 10.298], [4.508, 2.662, 9.958], [8.105, 4.093, 11.082], [5.608, 9.264, 11.037], [2.628, 7.058, 8.849], [5.298, 7.05, 8.089], [6.586, 6.3, 8.681], [10.883, 1.419, 13.621], [7.691, 7.498, 8.746], [8.848, 6.632, 10.917], [1.378, 5.684, 7.085], [1.154, 1.538, 12.214], [4.68, 8.45, 12.106], [8.981, 2.222, 10.031], [0.536, 0.298, 11.26], [4.754, 1.205, 6.572], [3.985, 2.627, 6.909], [7.091, 0.826, 10.501], [2.733, 1.283, 12.332], [5.816, 10.239, 8.543], [1.142, 0.468, 6.354], [5.664, 7.731, 13.151], [9.658, 3.0, 8.794], [3.763, 9.488, 12.94], [2.437, 2.69, 6.361], [6.818, 6.454, 15.295], [10.167, 6.987, 8.54], [7.629, 5.58, 11.274], [3.642, 3.61, 10.922], [6.556, 2.368, 14.657], [7.506, 3.908, 5.447], [1.378, 8.271, 10.839], [5.726, 0.098, 10.108], [3.308, 9.922, 7.664], [2.549, 4.466, 13.124], [5.055, 7.336, 6.502], [0.566, 9.55, 10.224], [9.06, 7.531, 9.585], [6.403, 5.9, 10.243], [6.074, 3.064, 10.022], [9.509, 9.006, 10.127], [2.279, 4.169, 11.578], [1.452, 8.335, 6.76], [1.031, 9.946, 8.761], [2.423, 7.055, 10.449], [1.084, 3.031, 11.497], [5.306, 8.948, 6.278], [1.857, 5.595, 10.883], [7.337, 5.787, 12.843], [5.923, 6.235, 5.636], [10.247, 4.506, 8.946], [1.723, 9.815, 7.339], [6.281, 4.722, 6.208], [6.855, 5.044, 7.697], [4.933, 3.802, 6.28], [8.547, 2.899, 7.616], [9.44, 5.187, 6.543], [0.447, 2.175, 8.209], [0.943, 2.064, 6.639], [4.836, 10.209, 7.237], [3.762, 0.572, 13.352], [3.418, 5.209, 14.288], [8.43, 7.872, 18.73], [1.672, 5.651, 16.39], [0.35, 6.691, 24.072], [0.344, 9.133, 24.133], [9.099, 2.745, 23.71], [2.095, 6.74, 22.113], [3.845, 6.69, 24.07], [2.096, 1.493, 22.129], [2.095, 7.986, 23.702], [1.249, 1.138, 15.776], [3.39, 10.316, 20.423], [9.096, 9.465, 22.32], [-0.052, 2.529, 16.325], [5.598, 2.745, 23.711], [0.557, 2.518, 19.466], [2.082, 4.225, 19.913], [8.179, 4.282, 16.662], [2.146, 8.569, 20.287], [5.593, 6.744, 22.112], [8.477, 2.724, 19.038], [0.348, 5.327, 22.595], [2.096, 4.211, 22.314], [7.347, 9.133, 24.135], [0.347, 3.889, 24.13], [0.3, 7.873, 19.76], [9.096, 7.989, 23.703], [5.875, 8.459, 19.318], [8.307, 9.028, 14.456], [7.518, 0.305, 20.412], [9.234, 10.405, 18.388], [1.731, 9.581, 18.567], [5.41, 6.632, 19.854], [3.846, 10.579, 22.611], [1.463, 4.564, 18.053], [9.099, 6.741, 22.116], [9.236, 6.542, 20.022], [7.348, 10.581, 22.613], [5.598, 4.215, 22.316], [7.348, 1.447, 24.088], [2.097, 2.742, 23.711], [0.346, 10.579, 22.612], [9.1, 4.211, 22.312], [7.35, 5.327, 22.592], [0.35, 1.446, 24.088], [3.844, 9.131, 24.131], [9.328, 1.178, 19.97], [3.848, 1.445, 24.087], [3.488, 7.496, 19.431], [3.863, 5.166, 20.445], [2.419, 1.264, 17.359], [0.5, 10.629, 20.553], [5.598, 9.469, 22.324], [7.35, 3.89, 24.126], [5.597, 1.497, 22.129], [5.596, 7.987, 23.702], [0.172, 5.398, 15.281], [7.147, 9.764, 18.586], [3.286, 2.66, 19.585], [3.846, 5.327, 22.594], [2.095, 9.466, 22.32], [7.319, 5.721, 20.485], [9.097, 1.492, 22.13], [0.354, 5.233, 20.534], [7.345, 6.692, 24.066], [1.299, 7.492, 16.93], [9.786, 3.647, 17.879], [9.433, 5.598, 18.276], [6.021, 5.903, 18.097], [3.846, 3.888, 24.127], [-0.096, 8.728, 17.855], [2.097, 1.047, 19.396], [7.746, 6.186, 17.123], [3.206, 0.775, 14.842], [8.445, 10.285, 12.481], [2.78, 6.628, 14.72], [3.999, 9.055, 17.309], [7.317, 2.245, 12.447], [6.323, 1.977, 13.434], [0.446, 9.941, 16.093], [3.204, 4.334, 15.638], [9.075, 7.793, 16.302], [5.249, 1.164, 13.044], [5.913, 2.66, 19.921], [8.092, 8.679, 15.745], [4.821, 2.445, 16.525], [7.083, 9.07, 16.578], [0.37, 7.906, 14.391], [8.975, 3.638, 14.354], [5.786, 0.599, 18.059]]}, "run_times": ["melt and quench of 2 cells with the learned potential PET-MAD, 64 runs (161 atoms): 2,412 to 5,776 s each on 4 vCPUs (AMD EPYC, Intel Xeon).", "r²SCAN relaxation, 127 runs (161 atoms): 145 to 1,361 s each on 16 vCPUs (AMD EPYC, Intel Xeon).", "HSE06 single point, 4 runs (161 atoms): 415 to 1,049 s each on 16 vCPUs (AMD EPYC, Intel Xeon)."]}